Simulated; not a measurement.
{"series": "Capture at the levels of Cl_N in wurtzite AlN", "what_changes": "the charge", "about": "These values are gathered from the members' own records, and the series may have further members that aren't given here. A pair of members is compared in the methods that have both. The methods disagree on it if two put it in opposite orders, each by more than any stated margin, and it's otherwise too close to tell if one is within that margin. Signs are counted likewise. A percentage is null where the mean size is within the margin. Agreement between methods doesn't show that they're right.", "quantities": [{"quantity": "the level above the valence band, in eV", "methods_and_checks": ["DFT, in supercells of 120 to 224 sites, with the screened hybrid HSE06, r²SCAN with 1/ε∞ of exact exchange (DD-r²SCAN), the middle-range hybrid HISS and plain r²SCAN. Each has its own band edges and its own curves, along the line between the two charges' minima. A small v is a vacancy. HSE06's levels passed their lab check, missing 55 measured ones, mostly in Si, Ge and GaN, by 0.13 eV on average (10% of the gap), while HISS's and r²SCAN's failed it. HSE06's differences within a host missed by 0.14 eV, nearly their own mean size, its only three in oxides were about 0.4 eV too shallow, and no gate oxide or silicon nitride was checked."], "members": [{"member": "(+2/+1)", "HSE06": 4.68, "DD-r²SCAN": 5.18, "HISS": 5.26, "r²SCAN": 4.05}, {"member": "(+1/0)", "note": "Its own record has further notes.", "HSE06": 5.17, "DD-r²SCAN": 5.86, "HISS": 5.81, "r²SCAN": 4.69}, {"member": "(0/-1)", "HSE06": 5.36, "DD-r²SCAN": 5.84, "HISS": 5.93, "r²SCAN": 4.7}], "agreement": {"margin": 0.03, "all methods": {"on_each_member's_sign": {"agree": 3, "disagree": 0}, "on_each_pair's_order": {"agree": 2, "disagree": 0}}, "DD-r²SCAN against HSE06": {"on_each_member's_sign": {"agree": 3, "disagree": 0}, "on_each_pair's_order": {"agree": 2, "disagree": 0}, "mean_difference": 0.557, "mean_absolute_difference_as_percent_of_the_mean_size": 11.0, "mean_absolute_difference_in_changes_between_members_as_percent_of_their_mean_size": 30.9}, "HISS against HSE06": {"on_each_member's_sign": {"agree": 3, "disagree": 0}, "on_each_pair's_order": {"agree": 3, "disagree": 0}, "mean_difference": 0.597, "mean_absolute_difference_as_percent_of_the_mean_size": 11.8, "mean_absolute_difference_in_changes_between_members_as_percent_of_their_mean_size": 10.3}, "r²SCAN against HSE06": {"on_each_member's_sign": {"agree": 3, "disagree": 0}, "on_each_pair's_order": {"agree": 2, "disagree": 0}, "mean_difference": -0.59, "mean_absolute_difference_as_percent_of_the_mean_size": 11.6, "mean_absolute_difference_in_changes_between_members_as_percent_of_their_mean_size": 26.5}}}, {"quantity": "the mean of the two charges' relaxation energies, in eV", "methods_and_checks": ["DFT, in supercells of 120 to 224 sites, with the screened hybrid HSE06, r²SCAN with 1/ε∞ of exact exchange (DD-r²SCAN), the middle-range hybrid HISS and plain r²SCAN. Each has its own band edges and its own curves, along the line between the two charges' minima. A small v is a vacancy. These missed their lab check: 20 in HSE06, mostly in GaN, were too large by 0.17 eV on average (53% of their mean), as an offset and not a factor, though changes within a host were good to 28%."], "members": [{"member": "(+2/+1)", "note": "HSE06's, DD-r²SCAN's, HISS's and r²SCAN's rest on an extended curve.", "HSE06": 1.23, "DD-r²SCAN": 1.41, "HISS": 1.43, "r²SCAN": 1.23}, {"member": "(+1/0)", "note": "Its own record has further notes.", "HSE06": 1.01, "DD-r²SCAN": 1.11, "HISS": 1.19, "r²SCAN": 0.94}, {"member": "(0/-1)", "HSE06": 0.75, "DD-r²SCAN": 0.77, "HISS": 0.81, "r²SCAN": 0.72}], "agreement": {"margin": 0.03, "all methods": {"on_each_member's_sign": {"agree": 3, "disagree": 0}, "on_each_pair's_order": {"agree": 3, "disagree": 0}}, "DD-r²SCAN against HSE06": {"on_each_member's_sign": {"agree": 3, "disagree": 0}, "on_each_pair's_order": {"agree": 3, "disagree": 0}, "mean_difference": 0.1, "mean_absolute_difference_as_percent_of_the_mean_size": 10.0, "mean_absolute_difference_in_changes_between_members_as_percent_of_their_mean_size": 33.3}, "HISS against HSE06": {"on_each_member's_sign": {"agree": 3, "disagree": 0}, "on_each_pair's_order": {"agree": 3, "disagree": 0}, "mean_difference": 0.147, "mean_absolute_difference_as_percent_of_the_mean_size": 14.7, "mean_absolute_difference_in_changes_between_members_as_percent_of_their_mean_size": 29.2}, "r²SCAN against HSE06": {"on_each_member's_sign": {"agree": 3, "disagree": 0}, "on_each_pair's_order": {"agree": 3, "disagree": 0}, "mean_difference": -0.0333, "mean_absolute_difference_as_percent_of_the_mean_size": 3.3, "mean_absolute_difference_in_changes_between_members_as_percent_of_their_mean_size": 14.6}}}, {"quantity": "the classical barrier to capturing an electron, in eV, where the level is in the gap and the curves give one under 2.5", "methods_and_checks": ["DFT, in supercells of 120 to 224 sites, with the screened hybrid HSE06, r²SCAN with 1/ε∞ of exact exchange (DD-r²SCAN), the middle-range hybrid HISS and plain r²SCAN. Each has its own band edges and its own curves, along the line between the two charges' minima. A small v is a vacancy. These missed their lab check: half of 16 in HSE06 were 0.12 to 2.3 eV where the measured activation energy is under 0.09, so a high one doesn't show that the real capture is slow."], "members": [{"member": "(+2/+1)", "note": "HSE06's, DD-r²SCAN's, HISS's and r²SCAN's rest on an extended curve.", "HSE06": 0.01, "DD-r²SCAN": 0.0, "HISS": 0.0, "r²SCAN": 0.02}, {"member": "(+1/0)", "note": "Its own record has further notes.", "HSE06": 0.08, "DD-r²SCAN": 0.02, "HISS": 0.03}, {"member": "(0/-1)", "HSE06": 0.09, "DD-r²SCAN": 0.0, "HISS": 0.0, "r²SCAN": 0.09}]}]}